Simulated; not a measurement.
{"formula": "MgV3O(PO4)3", "space_group": "P2_1/m", "property": "magnetic ground state among collinear orders", "method": {"name": "r²SCAN+U (U = 1 eV on V)", "program": "dft", "known_error": "On oxides and halides with a U in our tests, it told rightly whether a magnet has a net moment or is an antiferromagnet in 158 of 184, missed measured ordered moments by 0.3 μB on average, and gave an order to 10 of 11 that really have none. Its competing phases and elements may have used any of our builds. Put on one zero, their energies agreed within 0.13 meV per atom in nine of ten, but about one magnetic run in fifty ended in another state."}, "notes": ["The moments are spins alone, and a site's is that within a sphere whose radius is about 0.4 of its atom's shortest bond.", "A label such as V1 counts that element's sites, in the structure's order.", "In our tests on oxides, the gap in r²SCAN with a U missed measured ones by 0.5 eV on average, and was about as often too wide as too narrow."], "caution": "Some of these results are doubtful; see the notes after them.", "structure": {"cell": {"a": 7.492, "b": 6.392, "c": 9.897, "beta": 100.33}, "sites": [["Mg", "2e", 0.3694, 0.25, 0.8058], ["V", "2a", 0, 0, 0], ["V", "2e", 0.3514, 0.25, 0.2049], ["V", "2e", 0.7804, 0.25, 0.4284], ["P", "2e", 0.2182, 0.25, 0.5029], ["P", "2e", 0.6756, 0.25, 0.1027], ["P", "2e", 0.7293, 0.25, 0.7607], ["O", "2e", 0.0257, 0.25, 0.4168], ["O", "2e", 0.1211, 0.25, 0.0962], ["O", "2e", 0.3489, 0.25, 0.4007], ["O", "2e", 0.4831, 0.25, 0.0181], ["O", "2e", 0.6289, 0.25, 0.249], ["O", "2e", 0.7736, 0.25, 0.6173], ["O", "2e", 0.9108, 0.25, 0.8649], ["O", "4f", 0.2162, 0.5483, 0.9088], ["O", "4f", 0.2504, 0.0648, 0.6036], ["O", "4f", 0.3894, 0.5651, 0.2126]], "relaxed_in": "r²SCAN+U (U = 1 eV on V)", "starting_structure": "a calculated one from the Materials Project"}, "values": {"magnetic_order": "ferrimagnetic", "kind_of_order_is_decided_in_this_method": false, "net_moment_μB_per_formula_unit": 2.0, "magnetisation_T": 0.1, "site_moments_μB": {"V1": 1.59, "V2": 1.48, "V3": -1.47, "O2": -0.05}, "list_of_orders": [{"order": "spins opposed in none of the V1–V1 pairs at 3.20 Å, all of the V2–V3 pairs at 3.56 Å, none of the V3–V3 pairs at 4.62 Å and none of the V2–V3 pairs at 5.06 Å", "energy_meV_per_magnetic_atom": -1.3}, {"order": "spins opposed in none of the V1–V1 pairs at 3.20 Å, all of the V2–V3 pairs at 3.56 Å, all of the V3–V3 pairs at 4.62 Å and none of the V2–V3 pairs at 5.06 Å", "energy_meV_per_magnetic_atom": -1.1}, {"order": "the ground state's order (spins opposed in none of the V1–V1 pairs at 3.20 Å, all of the V2–V3 pairs at 3.56 Å, none of the V3–V3 pairs at 4.62 Å and all of the V2–V3 pairs at 5.06 Å)", "energy_meV_per_magnetic_atom": -1.0}, {"order": "parallel spins", "energy_meV_per_magnetic_atom": 0}, {"order": "spins opposed in all of the V1–V1 pairs at 3.20 Å, all of the V2–V3 pairs at 3.56 Å, none of the V3–V3 pairs at 4.62 Å and all of the V2–V3 pairs at 5.06 Å", "energy_meV_per_magnetic_atom": 10.0}]}, "ground_state": {"method": "r²SCAN+U", "program": "dft", "energy_above_hull_meV_per_atom": 60}, "notes_on_the_results": {"notes": ["By their coarse meshes of k-points, the list's energies can be several meV off.", "The magnetic order is undecided, since the lowest states are too close to rank with confidence. One of them has opposed spins and no net moment, and the values are for another. Spins are parallel out to 3.42 Å, and opposed in all of the V2–V3 pairs at 3.56 Å and in none of the V3–V3 pairs at 4.62 Å.", "No state is clearly lower than this one, of those found from 38 collinear starts. The list's distances and energies, per V, are from rougher runs with fewer k-points, on the structure relaxed from parallel spins. With the full k-points, and relaxed only where that promised a gain, this state lies 1.0 meV per V below parallel spins. Relaxing this order promised next to no gain, so its structure is the one to which the parallel start relaxed. In the rougher runs, an opposed order at −0.4 meV per V has a gap in r²SCAN+U that is 0.07 eV wider than parallel spins'. The list leaves out further states, from −0.4 up.", "The electrons with a U may settle in several states, and this is the lowest that a search found in this cell."]}}